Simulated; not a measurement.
{"formula": "KAcSnS4", "space_group": "P2_1/m", "property": "effective masses", "method": {"name": "r²SCAN+rVV10 without spin–orbit coupling or phonons, as the bare bands' conductivity masses, averaged over each edge's carriers at 300 K", "program": "The DFT code and BoltzTraP2 26.3.1", "known_error": "In our tests against HSE06 with spin–orbit coupling, r²SCAN's mean masses were 8% off for the electrons of 12 semiconductors and 13% off for the holes of nine, which were mostly too light."}, "notes": ["A carrier's mass is the harmonic mean over directions.", "The distance to the next band is the least at one k-point, among the states within 0.1 eV of the edge.", "Coordinates of k are in the reciprocal axes of the conventional cell.", "The remaining notes are on the crystal's structure and ground state.", "The gap in r²SCAN+rVV10 is typically 20 to 30% too narrow, by our tests."], "structure": {"cell": {"a": 7.062, "b": 6.864, "c": 8.697, "beta": 107.27}, "sites": [["K", "2e", 0.2353, 0.25, 0.4356], ["Ac", "2e", 0.2666, 0.25, 0.9405], ["Sn", "2e", 0.7225, 0.25, 0.8047], ["S", "2e", 0.9205, 0.25, 0.0825], ["S", "2e", 0.9267, 0.25, 0.6349], ["S", "4f", 0.493, 0.5135, 0.7685]], "relaxed_in": "r²SCAN+rVV10", "starting_structure": "a calculated one from the Alexandria database"}, "values": {"electron_mass_mₑ": 0.76, "electron_masses_by_direction_mₑ": {"along b": 0.47, "at 8° from a": 0.76, "at 8° from the normal to the ab plane": 2.1}, "electron_density_of_states_mass_mₑ": 0.93, "effective_density_of_conduction_states_at_300_K_per_cm3": 2.2e+19, "conduction_bottom_at": "zone-boundary point k = (0.5, 0, 0)", "distance_to_the_next_conduction_band_eV": 0.11, "hole_mass_mₑ": 0.73, "hole_masses_by_direction_mₑ": {"along b": 0.26, "at 2° from a": 3.6, "at 2° from the normal to the ab plane": 14}, "hole_density_of_states_mass_mₑ": 1.8, "effective_density_of_valence_states_at_300_K_per_cm3": 6.1e+19, "valence_top_at": "Γ", "distance_to_the_next_valence_band_eV": 0.22}, "ground_state": {"method": "r²SCAN+rVV10", "program": "dft", "energy_above_hull_meV_per_atom": 23, "magnetic_order": "none"}, "run_times": {"this_property": ["r²SCAN+rVV10 single point with band energies, 6 runs (14 atoms, 24 k-points): from 10 s (bands at 42 k-points) to 32 s (bands at 257 k-points) on 16 vCPUs (AMD EPYC), summing to 2.6 min.", "BoltzTraP2, band interpolation and Boltzmann transport (14 atoms, 5 bands, 698 irreducible k-points): 20 s on 4 vCPUs (AMD EPYC).", "Together these used 42 vCPU-minutes."]}}